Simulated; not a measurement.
{"formula": "Sc2TiO5", "space_group": "Cmcm", "property": "elastic stiffness", "method": {"name": "r²SCAN, from the stresses under strains of about 1% with the atoms relaxed, at 0 K", "program": "dft", "known_error": "In our tests of r²SCAN on semiconductors and insulators without moments, the bulk modulus was typically 6% from the measured one (167 crystals), and the shear modulus 4%, mostly too high (57)."}, "notes": ["The constants are the independent ones, in Voigt's notation, with x along a and y in the plane of a and b.", "The first three moduli are a polycrystal's, as Hill's means of Reuss's and Voigt's bounds, and they give the sound speeds and the Debye temperature. The hydrostatic bulk modulus is a single crystal's, in the limit of zero pressure. The minimum conductivity is Cahill's estimate of what vibrations alone would carry in the same solid fully disordered, at high temperature, and isn't the crystal's.", "An elastically stable crystal can still have unstable vibrations.", "The remaining notes are on the crystal's structure and ground state.", "In a wide-gap oxide of Ti, V, Nb, Ta, Mo or W, the gap in r²SCAN is typically 0 to 15% below the measured edge of absorption, by our tests."], "caution": "The crystal's structure or ground state is in some doubt; see the notes after the results.", "values": {"bulk_modulus_GPa": 176, "shear_modulus_GPa": 69.6, "young_modulus_GPa": 185, "poisson_ratio": 0.33, "elastically_stable": true, "elastic_constants_GPa": {"C11": 295, "C12": 140, "C13": 116, "C22": 293, "C23": 90.1, "C33": 304, "C44": 73.1, "C55": 94.6, "C66": 31.0}, "density_g_per_cm3": 3.62, "hydrostatic_bulk_modulus_GPa": 176, "bulk_modulus_bounds_GPa": [176, 176], "shear_modulus_bounds_GPa": [63.1, 76.1], "universal_anisotropy_index": 1.0, "bulk_over_shear_modulus": 2.53, "young_moduli_along_x_y_z_GPa": [209, 221, 253], "linear_compressibilities_along_x_y_z_per_TPa": [1.62, 2.0, 2.08], "longitudinal_sound_speed_km_per_s": 8.61, "transverse_sound_speed_km_per_s": 4.39, "mean_sound_speed_km_per_s": 4.91, "debye_temperature_K": 631, "minimum_lattice_thermal_conductivity_W_per_m_K": 1.8}, "structure": {"cell": {"a": 3.872, "b": 10.256, "c": 10.063}, "sites": [["Sc", "8f", 0, 0.142, 0.0649], ["Ti", "4c", 0, 0.8222, 0.25], ["O", "4c", 0, 0.2634, 0.25], ["O", "8f", 0, 0.0488, 0.6205], ["O", "8f", 0, 0.2993, 0.5838]], "relaxed_in": "r²SCAN", "starting_structure": "a calculated one from the Open Quantum Materials Database"}, "ground_state": {"method": "r²SCAN", "program": "dft", "energy_above_hull_meV_per_atom": 7, "magnetic_order": "none"}, "notes_on_the_results": {"notes": ["The remaining notes are on the crystal's structure and ground state.", "The crystal lies 7 meV per atom above another structure of this formula, one from the Materials Project in space group Cmc2_1."]}, "run_times": {"this_property": ["r²SCAN relaxation in a fixed cell for the elastic constants, 7 runs (16 atoms, 96 k-points): from 9 s (3 steps) to 19 s (6 steps) on 16 vCPUs (AMD EPYC), summing to 98 s."]}}